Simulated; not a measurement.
{"formula": "K2PtTeSe", "space_group": "Imm2", "property": "effective masses", "method": {"name": "r²SCAN+rVV10 without spin–orbit coupling or phonons, as the bare bands' conductivity masses, averaged over each edge's carriers at 300 K", "program": "The DFT code and BoltzTraP2 26.3.1", "known_error": "In our tests against HSE06 with spin–orbit coupling, r²SCAN's mean masses were 8% off for the electrons of 12 semiconductors and 13% off for the holes of nine, which were mostly too light."}, "notes": ["A carrier's mass is the harmonic mean over directions.", "The distance to the next band is the least at one k-point, among the states within 0.1 eV of the edge.", "Spin–orbit coupling on its heavy atoms can change the masses markedly.", "Coordinates of k are in the reciprocal axes of the conventional cell.", "The remaining notes are on the crystal's structure and ground state.", "Without spin–orbit coupling, a narrow gap in r²SCAN+rVV10 of a compound of Sb, Te, Hg or Tl can be too wide as well as too narrow."], "structure": {"cell": {"a": 3.855, "b": 9.932, "c": 7.599}, "sites": [["K", "4d", 0, 0.2007, 0], ["Pt", "2a", 0, 0, 0.4747], ["Te", "2b", 0, 0.5, 0.2081], ["Se", "2b", 0, 0.5, 0.7613]], "relaxed_in": "r²SCAN+rVV10", "starting_structure": "a calculated one from the Open Quantum Materials Database"}, "values": {"electron_mass_mₑ": 0.48, "electron_masses_by_direction_mₑ": {"along a": 0.28, "along c": 0.39, "along b": 15}, "electron_density_of_states_mass_mₑ": 2.2, "effective_density_of_conduction_states_at_300_K_per_cm3": 8.1e+19, "conduction_bottom_at": "near k = (0.26, 0.01, 0.5)", "distance_to_the_next_conduction_band_eV": 2.2, "hole_mass_mₑ": 1.6, "hole_masses_by_direction_mₑ": {"along a": 0.79, "along c": 1.9, "along b": 8.9}, "hole_density_of_states_mass_mₑ": 2.7, "effective_density_of_valence_states_at_300_K_per_cm3": 1.1e+20, "valence_top_at": "zone-boundary point k = (0, 1, 0)", "distance_to_the_next_valence_band_eV": 0.28}, "ground_state": {"method": "r²SCAN+rVV10", "program": "dft", "energy_above_hull_meV_per_atom": 17, "magnetic_order": "none"}, "run_times": {"this_property": ["r²SCAN+rVV10 single point with band energies, 2 runs (5 atoms, 72 k-points): 5 s (bands at 1 k-point) and 9 s (bands at 78 k-points) on 4 vCPUs (AMD EPYC).", "r²SCAN+rVV10 single point with band energies, 4 runs (5 atoms, 72 k-points): from 5 s (bands at 249 k-points) to 16 s (bands at 285 k-points) on 16 vCPUs, summing to 46 s.", "BoltzTraP2, band interpolation and Boltzmann transport (5 atoms, 3 bands, 572 irreducible k-points): 6 s on 4 vCPUs (AMD EPYC).", "Together these used 14 vCPU-minutes."]}}